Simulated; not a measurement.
{"material": "amorphous SiO₂/largely crystalline HfO₂ with an oxide layer of 50% Sm and 50% V", "family": "dipole layers between amorphous silica and largely crystalline hafnia", "design": {"dopant": "Sm", "codopant": "V", "share": 50}, "added_cations_1e14_per_cm2": {"Sm": 3.63, "V": 3.63}, "method": "Learned potentials made this structure. NEP89 quenched the two films, and PET-MAD relaxed them, and then, with every mass set to 25 u, melted the middle of the stack at 5000 K, held it at 3200 K for 4.5 ps, cooled it to 1400 K in 9 ps and then to 100 K, and relaxed it. r²SCAN in our DFT code at 500 eV (PAW, Γ point, dipole correction) then relaxed it for up to 12 steps, towards 0.12 eV/Å. Atoms tagged 0 stayed where the potentials put them, and those tagged 2 moved as one body. The undoped stacks' and crystalline oxides' values were calculated beforehand in our DFT code, with the same PAW files. A threshold shift is the vacuum step of a blank, which is the same stack with a layer of HfO₂, less this stack's. The learned potential is poor for open 4f shells, so it melted Y in place of Sm, and only the DFT relaxation tells the two apart. There Sm is trivalent, with its 4f electrons held in the core, so their levels are left out of the gap.", "check_against_measurements": "This method missed its check: for six elements, differences between mean shifts were 0.32 V off, where 0.25 was allowed and predicting no change gives 0.44. That supports a large change's direction, and not its size. The other quantities are unchecked. No measured shift was compared for Sm. No measured shift was compared for V.", "limits": "There is no silicon channel, gate metal or fixed charge, and the layer was put at the interface by hand. The potentials have no explicit long-range electrostatics. PET-MAD's energies favour large dipoles more than r²SCAN's do, so it probably exaggerates differences between layers. The slab's free faces can set its gap. The melt's height is fixed by an assumed volume for each oxide, which the added thickness mostly repeats.", "note": "This is one small glass. Its step scatters from glass to glass by 0.6 to 1.2 V, depending on the layer, so only the mean of many is a prediction. A state's shares are as our DFT code divides it among the atoms, and another division would give other shares.", "caution": "Some of these results are doubtful; see the notes after them.", "zero_of_the_shifts": "The blank only adds HfO₂ to HfO₂, which should shift nothing, yet its vacuum step lies 0.26 ± 0.05 V from that of the stack with no layer, for an unknown cause. So the zero of these shifts is unsure by about that much, and those from the blank were mostly more negative than the measured ones. This layer's mean shift is negative from the blank and positive from the stack with no layer, so the calculation doesn't show which way it moves a threshold.", "threshold_shift_of_all_cells_V": {"mean": -0.241, "standard_error": 0.066, "cells": 127, "mean_from_the_stack_with_no_layer": 0.026}, "r2SCAN": {"vacuum_step_hafnia_less_silica_eV": -0.142, "slab_gap_eV": 2.8, "highest_filled_state_shares": {"O": 0.95, "Si": 0.0, "Hf": 0.04, "Sm": 0.0, "V": 0.0}, "lowest_empty_state_shares": {"O": 0.28, "Si": 0.01, "Hf": 0.0, "Sm": 0.01, "V": 0.7}, "threshold_shift_V": -1.247, "largest_force_left_eV_per_angstrom": 0.157, "dopants": {"Sm": {"effective_coordination_number": 5.43, "oxygen_bond_angstrom": 2.334, "share_of_its_oxygens_on_Si": 0.17, "share_of_its_oxygens_on_Hf": 0.39}, "V": {"effective_coordination_number": 3.85, "oxygen_bond_angstrom": 1.71, "share_of_its_oxygens_on_Si": 0.07, "share_of_its_oxygens_on_Hf": 0.33}}, "Si_O_Si_bridges": 46, "oxygens_on_one_Si": 4, "O_O_bonds": 0}, "structure_from_the_learned_potentials": {"cell_angstrom": [10.5, 10.5, 30.0], "elements": "O O O Si O O Si Si O O O O O O Si O O Si Si O O O Si O O Si Si Si Si O O O Si Si O O O O O O O O O Si O Si O O O O O O Si Si Si O Si O Si O Si O O Si O Si Si O O O O O O O Hf O O O Hf O O O Hf O O O O Hf Hf Hf O Hf Hf Hf O Hf Hf O Hf O Hf Hf O O O Hf Hf O O O O O Hf O O O Hf O O O Hf Hf O Hf O Hf Hf O O O O O O O O O Hf O O O O O O O O O O O O O Sm O V O V O O O Sm O O Sm O O O Sm V V", "tags": "001010111011001110000110000011110101011110001100110011000111111100001100212122211211121222112121112111212212211112122212222121111112221122221212111111111111111111111111", "positions_angstrom": [[1.993, 1.491, 9.021], [4.124, 2.274, 7.624], [1.996, 9.607, 12.34], [9.264, 4.665, 6.1], [8.906, 9.3, 10.484], [5.684, 2.677, 5.593], [4.545, 9.834, 9.689], [3.577, 3.846, 11.387], [7.994, 1.183, 10.202], [8.797, 4.752, 7.655], [4.93, 7.968, 12.636], [0.922, 5.75, 9.832], [2.145, 7.383, 8.084], [10.11, 0.345, 8.777], [6.232, 5.207, 10.738], [7.429, 8.115, 12.221], [3.539, 3.599, 9.804], [0.971, 0.713, 8.014], [4.201, 2.12, 6.018], [4.209, 0.537, 5.656], [8.827, 8.846, 6.11], [3.705, 2.503, 12.231], [8.665, 10.447, 9.367], [0.707, 1.694, 6.731], [6.186, 9.282, 6.089], [2.077, 8.446, 6.852], [9.853, 7.606, 6.419], [4.667, 9.713, 6.477], [4.687, 1.263, 11.929], [3.369, 8.835, 10.235], [7.5, 4.955, 11.794], [6.538, 4.473, 9.337], [0.854, 7.152, 9.049], [8.925, 4.132, 11.476], [7.365, 2.613, 7.724], [4.999, 4.645, 11.662], [4.688, 10.034, 8.066], [4.299, 0.157, 13.016], [1.851, 7.012, 11.942], [0.866, 8.381, 10.118], [1.989, 0.76, 14.463], [10.065, 7.369, 8.046], [2.804, 2.816, 5.445], [7.881, 3.848, 8.641], [4.414, 0.804, 10.39], [7.776, 1.456, 11.788], [1.689, 9.894, 7.456], [1.978, 3.761, 7.722], [10.176, 5.046, 11.944], [6.009, 6.746, 10.464], [3.549, 8.567, 6.176], [7.71, 10.076, 8.113], [2.821, 10.179, 13.642], [1.142, 5.63, 11.448], [2.926, 2.761, 8.591], [8.186, 3.61, 5.427], [1.425, 3.113, 6.337], [5.906, 9.259, 10.376], [8.641, 9.171, 12.081], [9.819, 8.684, 13.067], [5.978, 8.04, 11.465], [8.664, 2.742, 12.29], [6.22, 1.835, 12.073], [2.08, 8.483, 11.206], [9.304, 6.249, 5.683], [7.235, 2.443, 6.101], [7.643, 9.903, 6.502], [7.726, 0.898, 5.811], [8.913, 3.73, 9.911], [2.224, 4.526, 11.872], [0.268, 4.088, 5.766], [0.856, 7.983, 5.868], [8.286, 4.801, 24.521], [9.361, 8.304, 20.914], [1.742, 3.048, 24.145], [5.307, 6.1, 14.765], [8.284, 1.302, 24.516], [0.27, 10.05, 22.759], [9.657, 8.299, 23.046], [1.636, 1.343, 20.308], [6.856, 8.299, 20.698], [0.268, 3.051, 22.757], [5.384, 8.256, 19.158], [5.684, 0.086, 15.472], [1.325, 6.624, 18.897], [2.993, 10.056, 22.561], [4.133, 8.329, 20.839], [1.742, 10.049, 24.147], [1.743, 6.548, 24.14], [6.993, 6.549, 24.148], [4.117, 1.208, 20.877], [2.816, 3.103, 20.371], [4.408, 8.301, 23.043], [2.734, 10.039, 20.386], [3.037, 8.301, 24.513], [7.961, 10.045, 20.395], [7.981, 6.543, 20.404], [4.871, 7.696, 16.839], [6.989, 3.048, 24.145], [9.385, 10.019, 18.949], [8.263, 2.995, 20.504], [0.203, 4.873, 19.144], [0.594, 1.3, 24.573], [5.514, 4.844, 17.154], [3.037, 4.798, 24.511], [9.656, 1.299, 23.045], [0.132, 1.18, 18.942], [5.845, 8.303, 24.573], [5.518, 3.048, 22.755], [4.03, 10.012, 18.82], [9.39, 1.236, 20.928], [4.425, 3.05, 19.094], [5.321, 1.127, 19.097], [2.995, 6.551, 22.557], [10.453, 4.694, 17.02], [5.521, 6.551, 22.759], [4.404, 1.298, 23.045], [0.596, 4.802, 24.571], [9.35, 6.604, 18.952], [8.244, 10.05, 22.562], [6.992, 10.049, 24.145], [9.654, 4.8, 23.046], [8.287, 8.299, 24.519], [5.328, 4.92, 19.201], [0.596, 8.297, 24.572], [2.682, 6.553, 20.465], [0.128, 8.263, 19.317], [6.95, 4.556, 20.332], [4.039, 6.501, 18.984], [5.408, 2.81, 14.808], [9.419, 4.819, 20.882], [8.243, 6.549, 22.563], [0.271, 6.549, 22.751], [5.844, 4.799, 24.57], [6.905, 1.469, 20.32], [1.598, 4.802, 20.711], [4.408, 4.799, 23.041], [5.842, 1.299, 24.572], [2.99, 3.045, 22.558], [3.035, 1.301, 24.521], [4.131, 4.834, 20.926], [8.24, 3.053, 22.561], [1.566, 8.335, 20.765], [5.523, 10.05, 22.752], [9.552, 2.988, 18.979], [3.581, 1.556, 16.608], [8.33, 4.422, 14.981], [7.964, 8.313, 15.116], [0.575, 3.899, 14.673], [0.047, 9.044, 15.894], [1.899, 3.213, 16.441], [6.545, 9.935, 18.868], [9.582, 8.208, 14.802], [8.182, 0.148, 12.619], [5.223, 1.592, 16.012], [3.04, 5.32, 16.261], [10.141, 6.539, 14.859], [6.565, 6.603, 18.945], [5.436, 8.509, 14.716], [6.172, 1.894, 17.403], [1.392, 9.811, 18.682], [6.447, 4.422, 13.996], [0.751, 1.427, 17.085], [1.727, 3.479, 18.636], [3.247, 9.078, 14.777], [1.981, 10.205, 16.409], [4.563, 6.009, 16.363], [9.944, 4.866, 15.389]]}, "structure_after_r2SCAN": {"cell_angstrom": [10.5, 10.5, 30.0], "elements": "O O O Si O O Si Si O O O O O O Si O O Si Si O O O Si O O Si Si Si Si O O O Si Si O O O O O O O O O Si O Si O O O O O O Si Si Si O Si O Si O Si O O Si O Si Si O O O O O O O Hf O O O Hf O O O Hf O O O O Hf Hf Hf O Hf Hf Hf O Hf Hf O Hf O Hf Hf O O O Hf Hf O O O O O Hf O O O Hf O O O Hf Hf O Hf O Hf Hf O O O O O O O O O Hf O O O O O O O O O O O O O Sm O V O V O O O Sm O O Sm O O O Sm V V", "tags": "001010111011001110000110000011110101011110001100110011000111111100001100212122211211121222112121112111212212211112122212222121111112221122221212111111111111111111111111", "positions_angstrom": [[1.993, 1.491, 9.021], [4.124, 2.274, 7.624], [1.98, 9.603, 12.35], [9.264, 4.665, 6.1], [8.841, 9.19, 10.463], [5.684, 2.677, 5.593], [4.525, 9.885, 9.681], [3.642, 3.877, 11.37], [8.02, 1.116, 10.214], [8.797, 4.752, 7.655], [4.792, 7.725, 12.411], [0.957, 5.742, 9.811], [2.145, 7.383, 8.084], [10.11, 0.345, 8.777], [6.32, 5.24, 10.711], [7.243, 8.297, 12.344], [3.548, 3.57, 9.809], [0.971, 0.713, 8.014], [4.201, 2.12, 6.018], [4.209, 0.537, 5.656], [8.827, 8.846, 6.11], [3.92, 2.583, 12.281], [8.676, 10.386, 9.37], [0.707, 1.694, 6.731], [6.186, 9.282, 6.089], [2.077, 8.446, 6.852], [9.853, 7.606, 6.419], [4.667, 9.713, 6.477], [4.775, 1.25, 11.929], [3.317, 8.926, 10.202], [7.544, 4.884, 11.765], [6.545, 4.47, 9.314], [0.854, 7.152, 9.049], [8.968, 4.09, 11.443], [7.365, 2.613, 7.724], [5.026, 4.736, 11.563], [4.688, 10.034, 8.066], [4.34, 0.087, 12.919], [1.881, 6.998, 11.908], [0.853, 8.374, 10.121], [2.218, 0.611, 14.58], [10.065, 7.369, 8.046], [2.804, 2.816, 5.445], [7.881, 3.848, 8.641], [4.47, 0.87, 10.375], [7.912, 1.384, 11.801], [1.689, 9.894, 7.456], [1.978, 3.761, 7.722], [10.216, 5.008, 11.889], [6.275, 6.784, 10.383], [3.549, 8.567, 6.176], [7.71, 10.076, 8.113], [2.93, 10.053, 13.619], [1.18, 5.611, 11.428], [2.926, 2.761, 8.591], [8.186, 3.61, 5.427], [1.425, 3.113, 6.337], [5.866, 9.267, 10.345], [8.637, 9.088, 12.086], [9.768, 8.323, 12.933], [5.942, 8.026, 11.39], [8.768, 2.693, 12.246], [6.343, 1.749, 12.138], [2.076, 8.488, 11.204], [9.304, 6.249, 5.683], [7.235, 2.443, 6.101], [7.643, 9.903, 6.502], [7.726, 0.898, 5.811], [8.933, 3.684, 9.878], [2.268, 4.506, 11.861], [0.268, 4.088, 5.766], [0.856, 7.983, 5.868], [7.961, 3.944, 24.199], [9.032, 7.435, 20.602], [1.417, 2.191, 23.823], [5.066, 5.586, 14.591], [7.959, 0.444, 24.195], [-0.054, 9.192, 22.438], [9.332, 7.441, 22.724], [1.329, 0.535, 20.0], [6.546, 7.464, 20.36], [-0.056, 2.193, 22.436], [5.073, 7.424, 18.85], [6.141, -0.48, 15.256], [1.026, 5.788, 18.606], [2.669, 9.199, 22.24], [3.805, 7.459, 20.516], [1.418, 9.192, 23.825], [1.418, 5.69, 23.819], [6.669, 5.692, 23.827], [3.816, 0.337, 20.538], [2.517, 2.287, 20.058], [4.084, 7.444, 22.722], [2.389, 9.181, 20.134], [2.712, 7.444, 24.191], [7.616, 9.219, 20.073], [7.672, 5.681, 20.084], [4.586, 7.149, 16.632], [6.665, 2.191, 23.824], [9.033, 9.151, 18.619], [7.951, 2.133, 20.166], [-0.063, 4.016, 18.865], [0.269, 0.443, 24.251], [5.111, 4.107, 16.794], [2.712, 3.941, 24.19], [9.332, 0.442, 22.724], [-0.181, 0.295, 18.664], [5.521, 7.446, 24.252], [5.194, 2.191, 22.434], [3.623, 9.146, 18.51], [9.086, 0.376, 20.59], [4.153, 2.229, 18.804], [4.967, 0.309, 18.767], [2.67, 5.694, 22.236], [10.342, 3.953, 16.712], [5.196, 5.694, 22.437], [4.079, 0.441, 22.724], [0.271, 3.945, 24.249], [9.043, 5.729, 18.638], [7.92, 9.192, 22.24], [6.667, 9.192, 23.824], [9.33, 3.942, 22.724], [7.962, 7.442, 24.197], [5.025, 4.081, 18.861], [0.271, 7.439, 24.25], [2.387, 5.712, 20.14], [-0.204, 7.391, 19.043], [6.654, 3.697, 19.965], [3.721, 5.66, 18.571], [5.334, 2.161, 14.811], [9.1, 3.956, 20.567], [7.918, 5.692, 22.241], [-0.054, 5.691, 22.43], [5.52, 3.942, 24.248], [6.586, 0.612, 20.038], [1.279, 3.967, 20.451], [4.083, 3.942, 22.72], [5.518, 0.441, 24.25], [2.665, 2.188, 22.236], [2.711, 0.444, 24.199], [3.831, 4.035, 20.58], [7.916, 2.196, 22.24], [1.238, 7.457, 20.499], [5.198, 9.193, 22.431], [9.317, 2.142, 18.664], [3.958, 0.524, 16.735], [8.241, 3.971, 14.803], [8.048, 7.589, 15.023], [0.402, 3.223, 14.318], [0.106, 8.379, 15.718], [1.786, 2.408, 16.051], [6.172, 9.122, 18.541], [9.641, 7.597, 14.614], [8.443, 0.119, 12.625], [5.494, 0.894, 15.958], [2.721, 4.83, 15.858], [10.238, 5.941, 14.583], [6.251, 5.767, 18.625], [5.516, 7.952, 14.569], [6.348, 1.285, 17.368], [1.04, 8.961, 18.5], [6.27, 3.861, 13.899], [0.749, 0.606, 16.935], [1.554, 2.766, 18.326], [3.351, 8.806, 14.564], [2.174, 9.399, 16.495], [4.228, 5.428, 16.161], [9.895, 4.271, 15.109]]}, "notes_on_the_results": {"known_limit": "Where our DFT code holds a lanthanide's 4f shell in the core, it uses pslibrary's PAW files with an added f projector. That projector was set by agreement with VASP, so a repeat in VASP isn't wholly independent. "}, "run_times": ["melt and quench of 2 cells with the learned potential PET-MAD, 64 runs (168 atoms): 2,203 to 5,305 s each on 4 vCPUs (AMD EPYC, Intel Xeon).", "r²SCAN relaxation in our DFT code, 128 runs (168 atoms): 153 to 782 s each on 16 vCPUs (AMD EPYC, Intel Xeon).", "HSE06 single point in our DFT code, 4 runs (168 atoms): 536 to 917 s each on 16 vCPUs (AMD EPYC)."]}